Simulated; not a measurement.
{"formula": "Ca3LaAs3", "space_group": "P2_13", "property": "infrared spectrum", "method": {"name": "r²SCAN+rVV10, from the harmonic vibrations at Γ and the Born charges, with the response to a field in r²SCAN", "program": "dft", "known_error": "In our tests of r²SCAN on 200 measured infrared and Raman lines of 41 crystals, half of the frequencies were within 1.6% and nine in ten within 7%, soft ones worst, but no intensity was compared with a measurement."}, "notes": ["By symmetry, the optical modes are 7A + 7E, seen in Raman spectra alone; and 20T, seen in both Raman and infrared spectra.", "Only a few kinds of bond are examined in naming a mode's motion, so it may also stretch others.", "The lines are at their harmonic, transverse frequencies. Stability away from Γ wasn't calculated. Intensities are areas, averaged over directions and for a mole of the formula as it's written. A relative one has the largest as 100, and is null where symmetry forbids the line. Only the main shares of the kinetic energy are given.", "The remaining notes are on the crystal's structure and ground state.", "The gap in r²SCAN+rVV10 is typically 20 to 30% too narrow, by our tests."], "values": {"infrared_active_lines": 20, "strongest_line_cm-1": 182, "its_intensity_km_per_mol": 1084, "total_intensity_km_per_mol": 2967, "highest_polar_longitudinal_frequency_cm-1": 240, "lines": [{"frequency_cm-1": 60, "symmetry": "E", "relative_intensity": null, "raman_active": true, "kinetic_energy": "La 60%, As 23%, Ca 17%"}, {"frequency_cm-1": 69, "symmetry": "T", "relative_intensity": 0, "raman_active": true, "kinetic_energy": "La 57%, As 24%, Ca 18%"}, {"frequency_cm-1": 74, "symmetry": "T", "relative_intensity": 0, "raman_active": true, "kinetic_energy": "La 49%, As 39%"}, {"frequency_cm-1": 78, "symmetry": "A", "relative_intensity": null, "raman_active": true, "kinetic_energy": "La 77%, As 15%"}, {"frequency_cm-1": 79, "symmetry": "E", "relative_intensity": null, "raman_active": true, "kinetic_energy": "Ca 50%, As 49%"}, {"frequency_cm-1": 92, "symmetry": "T", "relative_intensity": 0, "raman_active": true, "kinetic_energy": "As 74%, Ca 21%"}, {"frequency_cm-1": 93, "symmetry": "T", "relative_intensity": 0, "raman_active": true, "kinetic_energy": "As 50%, Ca 44%"}, {"frequency_cm-1": 102, "symmetry": "E", "relative_intensity": null, "raman_active": true, "kinetic_energy": "As 94%"}, {"frequency_cm-1": 102, "symmetry": "T", "relative_intensity": 63, "raman_active": true, "kinetic_energy": "As 59%, La 34%", "motion": "stretches La–As and Ca–As"}, {"frequency_cm-1": 107, "symmetry": "A", "relative_intensity": null, "raman_active": true, "kinetic_energy": "As 50%, Ca 49%"}, {"frequency_cm-1": 112, "symmetry": "T", "relative_intensity": 2, "raman_active": true, "kinetic_energy": "As 64%, La 27%"}, {"frequency_cm-1": 123, "symmetry": "T", "relative_intensity": 3, "raman_active": true, "kinetic_energy": "As 48%, Ca 38%"}, {"frequency_cm-1": 124, "symmetry": "A", "relative_intensity": null, "raman_active": true, "kinetic_energy": "As 94%"}, {"frequency_cm-1": 126, "symmetry": "T", "relative_intensity": 0, "raman_active": true, "kinetic_energy": "As 63%, Ca 34%"}, {"frequency_cm-1": 134, "symmetry": "A", "relative_intensity": null, "raman_active": true, "kinetic_energy": "Ca 66%, As 23%"}, {"frequency_cm-1": 151, "symmetry": "T", "relative_intensity": 20, "raman_active": true, "kinetic_energy": "Ca 47%, As 36%, La 16%", "motion": "stretches La–As and Ca–As"}, {"frequency_cm-1": 163, "symmetry": "E", "relative_intensity": null, "raman_active": true, "kinetic_energy": "As 51%, La 30%, Ca 19%", "motion": "stretches La–As"}, {"frequency_cm-1": 163, "symmetry": "T", "relative_intensity": 2, "raman_active": true, "kinetic_energy": "As 57%, Ca 27%, La 16%", "motion": "stretches La–As and Ca–As"}, {"frequency_cm-1": 167, "symmetry": "T", "relative_intensity": 25, "raman_active": true, "kinetic_energy": "As 53%, Ca 40%", "motion": "stretches Ca–As"}, {"frequency_cm-1": 168, "symmetry": "T", "relative_intensity": 2, "raman_active": true, "kinetic_energy": "Ca 59%, As 40%", "motion": "stretches Ca–As"}, {"frequency_cm-1": 171, "symmetry": "T", "relative_intensity": 3, "raman_active": true, "kinetic_energy": "As 55%, Ca 33%", "motion": "stretches La–As and Ca–As"}, {"frequency_cm-1": 172, "symmetry": "E", "relative_intensity": null, "raman_active": true, "kinetic_energy": "As 50%, Ca 49%", "motion": "stretches Ca–As"}, {"frequency_cm-1": 172, "symmetry": "A", "relative_intensity": null, "raman_active": true, "kinetic_energy": "Ca 65%, As 24%", "motion": "stretches Ca–As"}, {"frequency_cm-1": 179, "symmetry": "T", "relative_intensity": 25, "raman_active": true, "kinetic_energy": "Ca 82%, As 18%", "motion": "stretches Ca–As"}, {"frequency_cm-1": 182, "symmetry": "T", "relative_intensity": 100, "raman_active": true, "kinetic_energy": "Ca 50%, As 48%", "motion": "stretches Ca–As"}, {"frequency_cm-1": 183, "symmetry": "A", "relative_intensity": null, "raman_active": true, "kinetic_energy": "Ca 52%, As 48%", "motion": "stretches Ca–As"}, {"frequency_cm-1": 188, "symmetry": "T", "relative_intensity": 7, "raman_active": true, "kinetic_energy": "Ca 64%, As 35%", "motion": "stretches Ca–As"}, {"frequency_cm-1": 192, "symmetry": "A", "relative_intensity": null, "raman_active": true, "kinetic_energy": "Ca 54%, As 46%", "motion": "stretches Ca–As"}, {"frequency_cm-1": 192, "symmetry": "E", "relative_intensity": null, "raman_active": true, "kinetic_energy": "Ca 70%, As 30%", "motion": "stretches Ca–As"}, {"frequency_cm-1": 196, "symmetry": "T", "relative_intensity": 7, "raman_active": true, "kinetic_energy": "Ca 53%, As 46%", "motion": "stretches Ca–As"}, {"frequency_cm-1": 208, "symmetry": "T", "relative_intensity": 14, "raman_active": true, "kinetic_energy": "Ca 63%, As 25%", "motion": "stretches Ca–As"}, {"frequency_cm-1": 215, "symmetry": "T", "relative_intensity": 0, "raman_active": true, "kinetic_energy": "Ca 90%", "motion": "stretches Ca–As"}, {"frequency_cm-1": 219, "symmetry": "E", "relative_intensity": null, "raman_active": true, "kinetic_energy": "Ca 93%", "motion": "stretches Ca–As"}, {"frequency_cm-1": 222, "symmetry": "T", "relative_intensity": 0, "raman_active": true, "kinetic_energy": "Ca 83%, As 16%", "motion": "stretches Ca–As"}]}, "structure": {"cell": {"a": 9.005}, "sites": [["Ca", "4a", 0.0665, 0.0665, 0.0665], ["Ca", "4a", 0.5704, 0.5704, 0.5704], ["Ca", "4a", 0.8146, 0.8146, 0.8146], ["La", "4a", 0.3165, 0.3165, 0.3165], ["As", "12b", 0.0006, 0.7499, 0.1237]], "relaxed_in": "r²SCAN+rVV10", "starting_structure": "a calculated one from the Alexandria database"}, "ground_state": {"method": "r²SCAN+rVV10", "program": "dft", "energy_above_hull_meV_per_atom": 0, "magnetic_order": "none"}, "notes_on_the_results": {"notes": ["The Born charges, as means over directions and each element's atoms, are 2.23 for Ca, 4.02 for La and −3.57 for As. A flat surface's strongest phonon polariton, at which the permittivity is −1, lies at 235 cm⁻¹."]}, "run_times": {"this_property": ["r²SCAN+rVV10 finite-difference Γ-point phonons with their ground state (28 atoms, 32 k-points): 5.3 min on 16 vCPUs (Intel Xeon).", "r²SCAN DFPT permittivity and Born charges with their ground state (28 atoms, 32 k-points, further k-points of its own for the field's response): 50 s on 16 vCPUs (Intel Xeon).", "Together these used 98 vCPU-minutes."]}}